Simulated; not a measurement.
{"formula": "TlInCl4", "space_group": "I4_1/amd", "property": "electric field gradients and quadrupole couplings", "method": {"name": "r²SCAN+rVV10", "program": "dft", "known_error": "In our tests on 74 crystals, 83 quadrupole couplings of various elements lay typically 10% from the measured ones, and within 25% four times in five, though small ones can be far off."}, "notes": ["The gradients are for atoms at rest. Vzz is the tensor's principal value of largest size. A coupling is the size of eQVzz/h, for the isotope's tabulated quadrupole moment Q (Stone, IAEA, INDC(NDS)-0833, 2021).", "Spin–orbit coupling is left out, which can move the gradients at and beside Tl and In. In our tests it moved some heavy elements' by next to nothing, and Bi's in Bi₂Se₃ by over half.", "We haven't compared a gradient at Tl with measurement, so the known error doesn't cover it.", "The remaining notes are on the crystal's structure and ground state.", "Without spin–orbit coupling, the gap in r²SCAN+rVV10 of a halide of Tl or Pb is typically about 10% too narrow.", "With spin–orbit coupling a gap in r²SCAN+rVV10 is usually too narrow, so it needn't be nearer the real one than the gap without."], "caution": "The crystal's structure or ground state is in some doubt; see the notes after the results.", "values": {"sites": {"Tl": {"Vzz_1e21_V_per_m2": -1.74, "asymmetry": 0.0}, "In": {"Vzz_1e21_V_per_m2": -2.99, "asymmetry": 0.0, "isotope": "115In", "quadrupole_coupling_size_MHz": 55.8, "highest_NQR_line_MHz": 9.3}, "Cl": {"Vzz_1e21_V_per_m2": 16.6, "asymmetry": 0.18, "Vzz_axis": "towards a neighbouring In", "isotope": "35Cl", "quadrupole_coupling_size_MHz": 32.7, "highest_NQR_line_MHz": 16.4}}}, "structure": {"origin_choice": 2, "cell": {"a": 9.977, "c": 8.402}, "sites": [["Tl", "4a", 0, 0.75, 0.125], ["In", "4b", 0, 0.25, 0.375], ["Cl", "16h", 0, 0.0622, 0.2017]], "relaxed_in": "r²SCAN+rVV10", "starting_structure": "a calculated one from the Alexandria database"}, "ground_state": {"method": "r²SCAN+rVV10", "program": "dft", "energy_above_hull_meV_per_atom": 88, "magnetic_order": "none"}, "notes_on_the_results": {"notes": ["By Löwdin's projections, Cl's p orbital along the axis of Vzz holds 1.62 electrons, and the two across it 1.90 each on average. These counts move charge from anions to cations, so they compare only between sites with like neighbours, and to about 0.03 electron. In our tests such counts followed large changes of a gradient, but not always those of about 10%.", "The remaining notes are on the crystal's structure and ground state.", "Another structure of this formula, one built by analogy with a form of TlGaCl₄, in space group Pnma, lies 23 meV per atom below the crystal."]}, "run_times": {"this_property": ["r²SCAN+rVV10 single point with electric field gradients (12 atoms, 5×5×5 k-mesh): 21 s on 4 vCPUs (Intel Xeon).", "r²SCAN+rVV10 single point (12 atoms, 5×5×5 k-mesh): 26 s on 4 vCPUs (Intel Xeon).", "Together these used 3.1 vCPU-minutes."]}}